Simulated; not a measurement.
{"formula": "Ba3(BO3)As", "space_group": "P6_3/mmc", "property": "refractive index and optical absorption", "method": {"name": "r²SCAN by independent particles, moved to HSE06's gap, without excitons, local fields, phonons or spin–orbit coupling", "program": "dft", "known_error": "In our tests on 54 crystals with direct gaps over 1.2 eV, it missed the refractive index measured below the gap by 3% on average, while Abbe numbers were about a quarter too high, and absorption near the edge was often only half the measured."}, "notes": ["The onsets share the error of HSE06's gap. In our tests on 150 semiconductors to which it gave 1 to 4 eV, HSE06 missed the measured gap by 0.3 eV on average, and was up to about 1 eV too narrow in ionic ones.", "The remaining notes are on the crystal's structure and ground state.", "The gap in r²SCAN is typically 20 to 30% too narrow, by our tests."], "structure": {"cell": {"a": 5.535, "c": 13.911}, "sites": [["Ba", "2b", 0, 0, 0.25], ["Ba", "4f", "1/3", "2/3", 0.6021], ["B", "2c", "1/3", "2/3", 0.25], ["As", "2a", 0, 0, 0], ["O", "6h", 0.4781, 0.9562, 0.25]], "relaxed_in": "r²SCAN", "starting_structure": "a measured one from the Crystallography Open Database"}, "values": {"refractive_index_at_long_wavelengths": 2.21, "electronic_permittivity": 4.9, "refractive_index_at_589_nm": 2.42, "refractive_index_at_589_nm_by_polarisation": {"across c": 2.42, "along c": 2.43}, "birefringence_at_long_wavelengths": 0.002, "birefringence_at_589_nm": 0.006, "abbe_number": null, "onset_of_direct_absorption_at_1_per_μm_eV": 2.62, "onset_above_band_gap_eV": 0.33, "onset_of_direct_absorption_at_10_per_μm_eV": 2.95, "direct_absorption_at_589_nm_per_μm": 0, "efficiency_of_an_ideal_solar_cell_0.5_μm_thick_by_direct_absorption_percent": 9.9}, "ground_state": {"method": "r²SCAN", "program": "dft", "energy_above_hull_meV_per_atom": 0, "magnetic_order": "none"}, "notes_on_the_results": {"notes": ["Every transition is moved up by 0.45 eV, which makes the least direct gap 2.48 eV, as in HSE06. The band gap in HSE06 is 2.29 eV, and without phonons nothing is absorbed between the two.", "The transition across r²SCAN's least direct gap, at M, is weak: its Kane energy 2|p|²/m is 0.14 eV, as a mean over polarisations (0.00 across c and 0.42 along c). The first transition at that point whose mean Kane energy is 1 eV or more lies 1.57 eV higher.", "Some polarisation reaches 1 per μm at 2.50 eV, and at 2.63 eV all of them do, a spread of 0.13 eV. By axis, it is first reached at 2.63 eV across c and 2.50 eV along c.", "Up to 9 eV, the mean ε₂, smoothed, has peaks of 5.6 at 3.5 eV, 6.3 at 4.3 eV and 5.7 at 6.2 eV.", "The mean index rises by 0.2693 from 656 to 486 nm, for an Abbe number of 5.3, which doesn't count, since the crystal absorbs at or near those wavelengths.", "Sunlight (AM1.5G) offers 9.1 mA/cm² above the band gap of 2.29 eV, of which a film 500 nm thick on a mirror, with no reflection at its front, absorbs 5.4. With only the radiative loss of a perfect absorber with that gap, a film's efficiency would be 9.9%."]}, "run_times": {"this_property": ["HSE06 single point with band energies (16 atoms, 32 k-points, bands at 1 k-point): 34 s on 16 vCPUs (AMD EPYC).", "r²SCAN single point with independent-particle optics, 2 runs (16 atoms, 50 k-points): 9 s (1 k-point for the optics, 58 empty bands) and 11 min (99 empty bands) on 4 vCPUs (AMD EPYC).", "Together these used 56 vCPU-minutes."]}}